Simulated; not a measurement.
{"formula": "NiCN2", "space_group": "P6_3/mmc", "property": "effective masses", "method": {"name": "r²SCAN without spin–orbit coupling or phonons, as the bare bands' conductivity masses, averaged over each edge's carriers at 300 K", "program": "The DFT code and BoltzTraP2 26.3.1", "known_error": "We have no test on magnets, whose masses depend strongly on the functional."}, "notes": ["A carrier's mass is the harmonic mean over directions.", "The distance to the next band is the least at one k-point, among the states within 0.1 eV of the edge.", "The moments are held in their order, which a real crystal may have lost at 300 K. Another order, even of nearly the same energy, can halve or double a heavy mass.", "Coordinates of k are in the reciprocal axes of the conventional cell.", "The remaining notes are on the crystal's structure and ground state.", "A non-collinear magnetic order, of which none was calculated, may be lower.", "r²SCAN can choose the wrong magnetic order, or give one to a crystal that really has none."], "caution": "Some of these results are doubtful; see the notes after them.", "values": {"electron_mass_mₑ": 1.5, "electron_masses_by_direction_mₑ": {"in the ab plane": 3.4, "along c": 0.72}, "electron_density_of_states_mass_mₑ": 6.5, "effective_density_of_conduction_states_at_300_K_per_cm3": 4.2e+20, "conduction_bottom_at": "near k = (0.22, 0.22, 0.5)", "distance_to_the_next_conduction_band_of_its_spin_eV": 0.19, "hole_mass_mₑ": 0.87, "hole_masses_by_direction_mₑ": {"in the ab plane": 3.1, "along c": 0.35}, "hole_density_of_states_mass_mₑ": 2.4, "effective_density_of_valence_states_at_300_K_per_cm3": 9.1e+19, "valence_top_at": "A", "distance_to_the_next_valence_band_of_its_spin_eV": 0.0}, "structure": {"cell": {"a": 3.13, "c": 9.236}, "sites": [["Ni", "2a", 0, 0, 0], ["C", "2c", "1/3", "2/3", 0.25], ["N", "4f", "1/3", "2/3", 0.1172]], "relaxed_in": "r²SCAN", "starting_structure": "a measured one from the Crystallography Open Database"}, "ground_state": {"method": "r²SCAN", "program": "dft", "energy_above_hull_meV_per_atom": 48, "magnetic_order": "antiferromagnetic"}, "notes_on_the_results": {"notes": ["Two bands of one spin meet at the valence top.", "The gap of these bands, 1.73 eV, is well under HSE06's, 3.32, but HSE06 can overstate the gaps of such compounds, so either may be the nearer.", "The remaining notes are on the crystal's structure and ground state.", "Without a U, the gap in r²SCAN of a compound with moments on an open d shell can be several times too narrow."]}, "run_times": {"this_property": ["r²SCAN single point with band energies, 2 runs (8 atoms, 576 k-points, spin-polarised): 11 s (bands at 1 k-point) and 14 s (bands at 91 k-points) on 4 vCPUs (AMD EPYC).", "r²SCAN single point with band energies, 4 runs (8 atoms, 576 k-points, spin-polarised): from 8 s (bands at 251 k-points) to 10 s (bands at 278 k-points) on 16 vCPUs (AMD EPYC), summing to 35 s.", "BoltzTraP2, band interpolation and Boltzmann transport (8 atoms, 8 bands, 580 irreducible k-points): 16 s on 4 vCPUs (Intel Xeon).", "Together these used 12 vCPU-minutes."]}}